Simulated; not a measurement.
{"formula": "Lu4Hf3O12", "space_group": "P-1", "property": "band gap under pressure", "method": {"name": "r²SCAN, from cells of slightly less and more volume with the shape and atoms relaxed, at 0 K", "program": "dft", "known_error": "In our tests of r²SCAN on nine mostly stiff crystals without moments, the gap's dE/d ln V was on average 1.0 eV from the measured one and its dE/dP 7 meV per GPa, though a soft crystal's error per GPa can be many times that."}, "notes": ["The slopes leave out spin–orbit coupling, which can change them.", "The remaining notes are on the crystal's structure and ground state.", "The gap in r²SCAN is typically 20 to 30% too narrow, by our tests.", "With spin–orbit coupling a gap in r²SCAN is usually too narrow, so it needn't be nearer the real one than the gap without."], "caution": "Some of these results are doubtful; see the notes after them.", "values": {"gap_slope_with_pressure_meV_per_GPa": null, "gap_slope_with_log_volume_eV": null, "least_direct_gap_slope_with_log_volume_eV": null, "hydrostatic_bulk_modulus_GPa": 180}, "structure": {"cell": {"a": 6.237, "b": 6.259, "c": 6.438, "alpha": 99.86, "beta": 98.75, "gamma": 99.48}, "sites": [["Lu", "2i", 0.3063, 0.1349, 0.6112], ["Lu", "2i", 0.3882, 0.6986, 0.8662], ["Hf", "1a", 0, 0, 0], ["Hf", "2i", 0.1509, 0.6039, 0.3291], ["O", "2i", 0.0284, 0.6771, 0.8864], ["O", "2i", 0.0822, 0.9185, 0.3075], ["O", "2i", 0.1721, 0.4267, 0.5736], ["O", "2i", 0.3157, 0.0699, 0.941], ["O", "2i", 0.4142, 0.5812, 0.1787], ["O", "2i", 0.4149, 0.8116, 0.5681]], "relaxed_in": "r²SCAN", "starting_structure": "a guess, made by putting other elements into another crystal's structure, and relaxing or resizing it with learned potentials"}, "ground_state": {"method": "r²SCAN", "program": "dft", "energy_above_hull_meV_per_atom": 0, "band_gap_eV": 5.04, "band_gap_with_spin_orbit_eV": 4.89, "magnetic_order": "none"}, "notes_on_the_results": {"notes": ["With 2% less and more volume (steps of 0.02 in ln V), and the shape and atoms relaxed, the pressure changes by +3.73 and −3.47 GPa, which is a bulk modulus of 180 GPa. Each 1% of volume changes a by 0.26%, b by 0.27% and c by 0.47%, and the angles too.", "The r²SCAN gap changes by +26 meV when squeezed and by −59 meV when stretched. Those make no single slope. The squeezed side alone gives a dE/d ln V of −1.28 eV and the stretched side −2.97, and neither counts as a result.", "The least direct gap changes by +42 meV when squeezed and by −59 meV when stretched. Those make no single slope. The squeezed side alone gives a dE/d ln V of −2.09 eV and the stretched side −2.97, and neither counts as a result."]}, "run_times": {"this_property": ["r²SCAN relaxation in a fixed cell, 11 runs (19 atoms, 180 k-points): from 28 s (3 steps) to 61 s (5 steps) on 16 vCPUs (AMD EPYC), summing to 8.4 min.", "r²SCAN single point with band energies, 3 runs (19 atoms, 48 k-points, bands at 76 k-points): 13 to 16 s each on 16 vCPUs (AMD EPYC), summing to 43 s.", "Together these used 2.4 vCPU-hours."]}}